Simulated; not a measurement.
{"formula": "Ti2Pt8Ge", "space_group": "Immm", "property": "relaxed structure and formation energy", "method": {"name": "r²SCAN", "program": "our DFT code", "known_error": "On alloys and other crystals with few anions or none in our tests, it missed measured formation enthalpies by 0.05 eV per atom and volumes by 1.5% on average. Its competing phases and elements may have used any of our builds. Put on one zero, their energies agreed within 0.13 meV per atom in nine of ten, but about one magnetic run in fifty ended in another state."}, "notes": ["A learned potential took the relaxation's first steps, and DFT finished it. No distortion of lower symmetry was looked for, except any that an order of spins or orbitals brings, so the crystal may be unstable against one.", "The values with spin–orbit coupling rest on a further run, with no atom moved. All the others leave it out. In our tests on six compounds, our DFT code and VASP differed by 0.01 eV per atom on average in the coupling's effect on the formation energy.", "The hull is built from a list of measured and predicted phases of these elements, in the same method. Most of those were relaxed by a learned potential and then loosely by DFT, which in a few left the potential's cell as it was.", "In our tests the cohesive energies of 22 transition metals missed by 0.4 eV per atom on average, and a compound carries its elements' errors in proportion.", "The states at the Fermi level are averaged over about 0.1 eV.", "A label such as Pt1 counts that element's sites, in the structure's order.", "The formation energy is relative to ω-Ti (lower in r²SCAN than its usual form), fcc Pt and diamond Ge.", "Our list of phases has no other structure of this formula, so none was compared."], "values": {"formation_energy_eV_per_atom": -0.708, "energy_above_hull_meV_per_atom": 85, "cohesive_energy_eV_per_atom": 6.04, "band_gap_eV": 0.0, "states_at_fermi_level_per_eV_per_atom": 0.23, "unenhanced_sommerfeld_coefficient_mJ_per_K2_per_mol_of_atoms": 0.54, "density_g_per_cm3": 16.8, "volume_Å3_per_atom": 15.53, "magnetic_order": "none", "formation_energy_with_spin_orbit_eV_per_atom": -0.676, "band_gap_with_spin_orbit_eV": 0.0, "states_at_fermi_level_with_spin_orbit_per_eV_per_atom": 0.23, "dimensions_of_bonding": 3, "is_polar": false, "nearest_neighbours_Å": {"Pt–Ge": 2.39, "Ti–Pt": 2.69, "Pt–Pt": 2.7}, "neighbours": {"Ti": "12 Pt at 2.69 to 2.89 Å [anticuboctahedron]", "Pt1": "2 Ge at 2.67 Å, 8 Pt (1 at 2.74, 6 at 2.91 and 1 at 2.94 Å) and 2 Ti at 2.89 Å", "Pt2": "8 Pt (2 at 2.74, 4 at 2.75 and 2 at 2.91 Å) and 4 Ti (2 at 2.80 and 2 at 2.84 Å) [anticuboctahedron]", "Pt3": "1 Ge at 2.39 Å, 3 Ti (2 at 2.69 and 1 at 2.77 Å) and 7 Pt at 2.70 to 2.98 Å", "Ge": "8 Pt (4 at 2.39 and 4 at 2.67 Å) [cube]"}, "shortest_distances_of_other_pairs_Å": {"Ti–Ti": 3.97}, "lowest_mixture_of_other_formulas": [{"formula": "TiPt3", "space_group": "P-3m1", "share_of_atoms": 0.545, "formation_energy_eV_per_atom": -0.921, "structure_is_from": "the Materials Project"}, {"formula": "TiPt7Ge2", "space_group": "I4/mmm", "share_of_atoms": 0.455, "formation_energy_eV_per_atom": -0.639, "structure_is_by_analogy": true}], "energy_above_that_mixture_meV_per_atom": 85}, "structure": {"cell": {"a": 4.456, "b": 5.679, "c": 13.506}, "sites": [["Ti", "4i", 0, 0, 0.1885], ["Pt", "4g", 0, 0.2409, 0], ["Pt", "4j", 0.5, 0, 0.3145], ["Pt", "8l", 0, 0.262, 0.3617], ["Ge", "2c", 0.5, 0.5, 0]], "relaxed_in": "r²SCAN", "before_relaxation": {"source": "a calculated one from the Alexandria database", "space_group": "Immm", "cell": {"a": 4.489, "b": 5.727, "c": 13.607}, "sites": [["Ti", "4i", 0, 0, 0.1889], ["Pt", "4g", 0, 0.2404, 0], ["Pt", "4j", 0.5, 0, 0.3148], ["Pt", "8l", 0, 0.2626, 0.3615], ["Ge", "2c", 0.5, 0.5, 0]]}}, "notes_on_the_results": {"notes": ["No lower state came from starting with parallel spins.", "It has no gap, as the valence and conduction bands overlap, by at least 0.39 eV.", "With spin–orbit coupling it has no gap, as the valence and conduction bands overlap by at least 0.29 eV. Without it there is none, as they overlap by at least 0.39 eV. The two overlaps come from different k-points, so a change in them needn't all be the coupling's."]}, "run_times": {"relaxation_and_ground_state": ["The learned potential PET-MAD, first guess at the structure, which DFT may not use (11 atoms): 10 s on 4 vCPUs (AMD EPYC).", "Our DFT code, r²SCAN single point, 5 runs (11 atoms): from 15 s (200 k-points, light settings) to 39 s (540 k-points) on 4 vCPUs (Intel Xeon), summing to 2.2 min.", "Our DFT code, r²SCAN relaxation (11 atoms, 240 k-points, 5 steps): 16 s on 16 vCPUs (Intel Xeon).", "Our DFT code, r²SCAN single point with band energies, 2 runs (11 atoms, 240 k-points): 20 s (bands at 233 k-points) and 36 s (bands at 712 k-points) on 16 vCPUs (Intel Xeon).", "Our DFT code, r²SCAN single point with band energies, 2 runs (11 atoms, 240 k-points): 36 s (bands at 20 k-points) and 50 s (bands at 41 k-points) on 4 vCPUs (Intel Xeon).", "Our DFT code, r²SCAN single point with density of states (11 atoms, 135 k-points, 1,080-point k-mesh for the density of states): 21 s on 16 vCPUs (Intel Xeon).", "Our DFT code, r²SCAN+SOC single point with density of states (11 atoms, 135 k-points, 1,080-point k-mesh for the density of states): 73 s on 16 vCPUs (Intel Xeon).", "Our DFT code, r²SCAN+SOC single point with band energies (11 atoms, 135 k-points, bands at 13 k-points): 27 s on 16 vCPUs (Intel Xeon).", "Together these used 67 vCPU-minutes."]}}